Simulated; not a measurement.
{"formula": "LiRu3O8", "space_group": "P2_1/c", "property": "relaxed structure and formation energy", "method": {"name": "r²SCAN", "program": "dft", "known_error": "On oxides and halides in our tests, it missed measured formation enthalpies by 0.07 eV per atom and volumes by 1% on average. Its competing phases and elements may have used any of our builds. Put on one zero, their energies agreed within 0.13 meV per atom in nine of ten, but about one magnetic run in fifty ended in another state."}, "notes": ["A learned potential took the relaxation's first steps, and DFT finished it. No distortion of lower symmetry was looked for, except any that an order of spins or orbitals brings, so the crystal may be unstable against one.", "The hull is built from a list of measured and predicted phases of these elements, in the same method. Most of those were relaxed by a learned potential and then loosely by DFT, which in a few left the potential's cell as it was.", "In our tests the cohesive energies of 22 transition metals missed by 0.4 eV per atom on average, and a compound carries its elements' errors in proportion.", "A label such as Ru1 counts that element's sites, in the structure's order.", "The formation energy is relative to bcc Li, hcp Ru and O₂ molecules.", "Our list of phases has no other structure of this formula, so none was compared.", "Its gap is called direct or indirect in the zone of the magnetic cell, which is twice as large as the crystal's primitive cell and folds its bands.", "The calculation leaves out spin–orbit coupling, which is strong on Ru, and can change or remove the moments, and with them the order and any gap.", "r²SCAN can choose the wrong magnetic order, or give one to a crystal that really has none."], "caution": "Some of these results are doubtful; see the notes after them.", "structure": {"cell": {"a": 5.505, "b": 4.58, "c": 10.088, "beta": 95.94}, "sites": [["Li", "2a", 0, 0, 0], ["Ru", "2d", 0.5, 0, 0.5], ["Ru", "4e", 0.2383, 0.0056, 0.7554], ["O", "4e", 0.0104, 0.2107, 0.1797], ["O", "4e", 0.2391, 0.6733, 0.0833], ["O", "4e", 0.2854, 0.2109, 0.9166], ["O", "4e", 0.487, 0.7087, 0.8293]], "relaxed_in": "r²SCAN", "before_relaxation": {"source": "a guess, made by putting other elements into another crystal's structure, and relaxing or resizing it with learned potentials", "space_group": "P2_1/c", "cell": {"a": 5.468, "b": 4.571, "c": 10.056, "beta": 96.61}, "sites": [["Li", "2a", 0, 0, 0], ["Ru", "2d", 0.5, 0, 0.5], ["Ru", "4e", 0.2385, 0.0094, 0.7528], ["O", "4e", 0.008, 0.2106, 0.1788], ["O", "4e", 0.2338, 0.6793, 0.0857], ["O", "4e", 0.2917, 0.2187, 0.9158], ["O", "4e", 0.4885, 0.7128, 0.828]]}}, "values": {"formation_energy_eV_per_atom": -1.233, "energy_above_hull_meV_per_atom": 0, "cohesive_energy_eV_per_atom": 4.83, "band_gap_eV": 0.32, "gap_is_direct": false, "least_direct_gap_eV": 0.37, "density_g_per_cm3": 5.75, "volume_Å3_per_atom": 10.54, "magnetic_order": "antiferromagnetic", "kind_of_order_is_decided_in_this_method": true, "net_moment_μB_per_formula_unit": 0.0, "dimensions_of_bonding": 3, "is_polar": false, "nearest_neighbours_Å": {"Ru–O": 1.86, "Li–O": 2.05}, "neighbours": {"Li": "6 O (2 at 2.05, 2 at 2.09 and 2 at 2.11 Å) [LiO₆ octahedron, angles 79 to 101°]", "Ru1 and Ru2": "6 O at 1.86 to 2.04 Å [RuO₆ octahedron, angles 75 to 103°]", "O1 and O3": "2 Ru at 1.86 to 1.91 Å and 1 Li at 2.05 to 2.09 Å", "O2": "2 Ru at 1.91 and 1.92 Å and 1 Li at 2.11 Å", "O4": "3 Ru (1 at 1.96, 1 at 2.02 and 1 at 2.04 Å)"}, "shortest_distances_of_other_pairs_Å": {"Li–Ru": 2.91, "Ru–Ru": 3.08}, "lowest_mixture_of_other_formulas": [{"formula": "Ru2O5", "space_group": "C2/c", "share_of_atoms": 0.583, "formation_energy_eV_per_atom": -1.031, "structure_is_from": "Alexandria"}, {"formula": "LiRuO3", "space_group": "Pnna", "share_of_atoms": 0.417, "formation_energy_eV_per_atom": -1.48, "structure_is_from": "our own calculations"}], "energy_above_that_mixture_meV_per_atom": -15}, "notes_on_the_results": {"notes": ["Through its 6 O, Li shares edges with 2 Ru, and corners with 8 Ru. Through its 6 O, Ru1 shares edges with 2 Ru, and corners with 4 Li and 4 Ru (Ru–O–Ru 128 to 139°). Through its 6 O, Ru2 shares edges with 1 Li and 1 Ru, and corners with 2 Li and 6 Ru (Ru–O–Ru 128 to 139°).", "The relaxed crystal is itself among the listed phases, one built by analogy with a form of LiSb₃O₈.", "Without a U, the gap in r²SCAN of a compound with moments on an open d shell can be several times too narrow."]}, "run_times": {"relaxation_and_ground_state": ["The learned potential PET-MAD, first guess at the structure, which DFT may not use (24 atoms): 15 s on 4 vCPUs (AMD EPYC).", "r²SCAN single point, 2 runs (spin-polarised): 2.2 min (24 atoms, 50 k-points) and 10 min (48 atoms, 60 k-points, light settings) on 16 vCPUs.", "r²SCAN relaxation, 8 runs: from 20 s (24 atoms, 168 k-points, 9 steps) to 2.3 min (24 atoms, 168 k-points, spin-polarised, 9 steps) on 16 vCPUs, summing to 9.4 min.", "r²SCAN single point, 21 runs: from 7 s (24 atoms, 108 k-points, light settings) to 43 s (24 atoms, 108 k-points, spin-polarised, light settings) on 16 vCPUs, summing to 7.1 min.", "r²SCAN single point with band energies, 3 runs (48 atoms, 84 k-points, spin-polarised): from 54 s (bands at 30 k-points) to 3.2 min (bands at 62 k-points) on 16 vCPUs, summing to 5.7 min.", "Together these used 9.2 vCPU-hours."]}}